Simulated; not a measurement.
{"formula": "InGeTe3", "space_group": "R-3", "property": "effective masses", "method": {"name": "r²SCAN+rVV10 without spin–orbit coupling or phonons, as the bare bands' conductivity masses, averaged over each edge's carriers at 300 K", "program": "The DFT code and BoltzTraP2 26.3.1", "known_error": "In our tests against HSE06 with spin–orbit coupling, r²SCAN's mean masses were 8% off for the electrons of 12 semiconductors and 13% off for the holes of nine, which were mostly too light."}, "notes": ["A carrier's mass is the harmonic mean over directions.", "The distance to the next band is the least at one k-point, among the states within 0.1 eV of the edge.", "Spin–orbit coupling on its heavy atoms can change the masses markedly.", "Coordinates of k are in the reciprocal axes of the conventional cell.", "The remaining notes are on the crystal's structure and ground state.", "Without spin–orbit coupling, a narrow gap in r²SCAN+rVV10 of a compound of Sb, Te, Hg or Tl can be too wide as well as too narrow.", "With spin–orbit coupling a gap in r²SCAN+rVV10 is usually too narrow, so it needn't be nearer the real one than the gap without."], "values": {"electron_mass_mₑ": 0.21, "electron_masses_by_direction_mₑ": {"in the ab plane": 0.18, "along c": 0.31}, "electron_density_of_states_mass_mₑ": 0.25, "effective_density_of_conduction_states_at_300_K_per_cm3": 3.1e+18, "conduction_bottom_at": "Γ", "distance_to_the_next_conduction_band_eV": 0.38, "hole_mass_mₑ": 0.52, "hole_masses_by_direction_mₑ": {"in the ab plane": 0.41, "along c": 1.0}, "hole_density_of_states_mass_mₑ": 2.8, "effective_density_of_valence_states_at_300_K_per_cm3": 1.2e+20, "valence_top_at": "zone-boundary point k = (0, 0.5, 1)", "distance_to_the_next_valence_band_eV": 0.0}, "structure": {"cell": {"a": 7.144, "c": 21.591}, "sites": [["In", "6c", 0, 0, 0.1664], ["Ge", "6c", 0, 0, 0.4442], ["Te", "18f", 0.0012, 0.348, 0.4119]], "relaxed_in": "r²SCAN+rVV10", "starting_structure": "a calculated one from the Open Quantum Materials Database"}, "ground_state": {"method": "r²SCAN+rVV10", "program": "dft", "energy_above_hull_meV_per_atom": 0, "magnetic_order": "none"}, "run_times": {"this_property": ["r²SCAN+rVV10 single point with band energies, 6 runs (10 atoms, 81 k-points): from 7 s (bands at 35 k-points) to 21 s (bands at 320 k-points) on 16 vCPUs (AMD EPYC), summing to 95 s.", "BoltzTraP2, band interpolation and Boltzmann transport (10 atoms, 6 bands, 791 irreducible k-points): 38 s on 4 vCPUs (AMD EPYC).", "Together these used 28 vCPU-minutes."]}}